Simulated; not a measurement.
{"formula": "Tb2S3", "space_group": "Pnma", "property": "relaxed structure and formation energy", "method": {"name": "r²SCAN", "program": "our DFT code", "known_error": "On compounds of trivalent lanthanides with 4f in the core in our tests, it missed measured volumes by 1.5% and five formation enthalpies by 0.1 eV per atom on average. Its competing phases and elements may have used any of our builds. Put on one zero, their energies agreed within 0.13 meV per atom in nine of ten, but about one magnetic run in fifty ended in another state."}, "notes": ["A learned potential took the relaxation's first steps, and DFT finished it. No distortion of lower symmetry was looked for, except any that an order of spins or orbitals brings, so the crystal may be unstable against one.", "The hull is built from a list of measured and predicted phases of these elements, in the same method. Most of those were relaxed by a learned potential and then loosely by DFT, which in a few left the potential's cell as it was.", "A label such as Tb1 counts that element's sites, in the structure's order.", "The formation energy is relative to hcp Tb (taken without spin, though weak 5d moments would lower that metal by about 20 meV per atom in r²SCAN with 4f frozen) and orthorhombic S₈.", "The relaxed crystal is itself among the listed phases, one from the Materials Project.", "Tb is calculated as trivalent, with its 4f electrons held in the core, so their moment and levels are left out. Its PAW file is pslibrary's, regenerated with an added f projector that was set by agreement with VASP.", "Holding 4f in the core leaves false steps in formation energy from one lanthanide to the next. The energy above the hull mostly cancels these steps. A frozen 4f shell overstates the lanthanides' contraction. In our r²SCAN tests against measured cells, insulators' volumes were typically 2% too large with Pr or Nd and 1 to 2% too small with Dy to Tm, against 0.5% too large with Y, La or Lu."], "structure": {"cell": {"a": 10.676, "b": 3.886, "c": 10.503}, "sites": [["Tb", "4c", 0.01, 0.25, 0.1866], ["Tb", "4c", 0.1919, 0.25, 0.504], ["S", "4c", 0.1193, 0.25, 0.9444], ["S", "4c", 0.2724, 0.25, 0.1961], ["S", "4c", 0.454, 0.25, 0.8731]], "relaxed_in": "r²SCAN", "before_relaxation": {"source": "a calculated one from the Materials Project", "space_group": "Pnma", "cell": {"a": 10.664, "b": 3.881, "c": 10.503}, "sites": [["Tb", "4c", 0.0099, 0.25, 0.1869], ["Tb", "4c", 0.192, 0.25, 0.5043], ["S", "4c", 0.1191, 0.25, 0.9446], ["S", "4c", 0.2723, 0.25, 0.196], ["S", "4c", 0.4541, 0.25, 0.8733]]}}, "values": {"formation_energy_eV_per_atom": -2.41, "energy_above_hull_meV_per_atom": 0, "band_gap_eV": 0.88, "gap_is_direct": true, "least_direct_gap_eV": 0.88, "density_g_per_cm3": 6.31, "volume_Å3_per_atom": 21.79, "magnetic_order_without_4f_moments": "none", "dimensions_of_bonding": 3, "is_polar": false, "nearest_neighbours_Å": {"Tb–S": 2.75}, "neighbours": {"Tb1": "7 S at 2.75 to 2.82 Å", "Tb2": "8 S (7 at 2.83 to 2.87 and 1 at 3.35 Å)", "S1": "5 Tb (2 at 2.75, 1 at 2.80 and 2 at 2.87 Å)", "S2": "5 Tb (4 at 2.80 to 2.83 and 1 at 3.35 Å)", "S3": "5 Tb (2 at 2.79, 2 at 2.84 and 1 at 2.85 Å)"}, "shortest_distances_of_other_pairs_Å": {"Tb–Tb": 3.86}, "lowest_mixture_of_other_formulas": [{"formula": "Tb15S22", "space_group": "C2/m", "share_of_atoms": 0.925, "formation_energy_eV_per_atom": -2.401, "structure_is_by_analogy": true}, {"formula": "TbS2", "space_group": "P2_1/c", "share_of_atoms": 0.075, "formation_energy_eV_per_atom": -2.016, "structure_is_from": "the Materials Project"}], "energy_above_that_mixture_meV_per_atom": -38}, "measured": ["Measured: density 6.35 g/cm³ (orthorhombic).", "Measured: density 6.35 g/cm³ (type A, calculated (X-ray) density).", "Measured: density 6.28 g/cm³ (orthorhombic)."], "notes_on_the_results": {"notes": ["Through its 7 S, Tb1 shares faces with 2 Tb, edges with 8 Tb, and corners with 6 Tb. Through its 8 S, Tb2 shares faces with 4 Tb, edges with 6 Tb, and corners with 8 Tb.", "Another structure of this formula, one built by analogy with a form of Tm₂S₃, in space group Ia-3, lies 1 meV per atom above the crystal, which counts as a tie, and its volume is about 19% larger.", "No moments survive from a start with parallel spins.", "The band gap is direct, at Γ.", "At its size, the gap in r²SCAN is typically 20 to 40% too narrow, by our tests, and can be under half the real one."]}, "run_times": {"relaxation_and_ground_state": ["The learned potential PET-OMat, first guess at the structure, which DFT may not use (20 atoms): 14 s on 4 vCPUs (AMD EPYC).", "Our DFT code, r²SCAN single point, 3 runs (20 atoms): from 19 s (90 k-points) to 24 s (96 k-points) on 4 vCPUs (AMD EPYC), summing to 66 s.", "Our DFT code, r²SCAN relaxation (20 atoms, 40 k-points, 5 steps): 10 s on 16 vCPUs (AMD EPYC).", "Our DFT code, r²SCAN single point with band energies (20 atoms, 72 k-points, bands at 87 k-points): 28 s on 16 vCPUs (Intel Xeon).", "Our DFT code, r²SCAN single point with band energies (20 atoms, 72 k-points, bands at 4 k-points): 17 s on 4 vCPUs (AMD EPYC).", "Together these used 17 vCPU-minutes."]}}